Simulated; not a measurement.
{"formula": "C15H10BrClO3", "space_group": "P-1", "property": "Bader charges", "method": {"name": "r²SCAN+rVV10, with Bader's analysis of the density", "program": "our DFT code", "known_error": "In our tests on over 100 crystals, our DFT code's and VASP's mean charges of an element differed by 0.01 e in the median, and by about 0.3 e at most, in perchlorates, where our DFT code's match a calculation with all the electrons."}, "notes": ["Sites are numbered by element in the order of the structure's list, and are given only where an element's atoms differ by 0.05 e or more.", "A Bader charge is not an oxidation state: in a salt it's usually smaller, and in an alloy it also counts how the atoms share the space.", "Our own script averages the atoms' charges, and gives any maximum of the density on a bond between two like atoms of a non-metal or metalloid to those atoms.", "The remaining notes are on the crystal's structure and ground state.", "In a crystal of molecules, the gap in r²SCAN+rVV10 was typically 35 to 45% narrower than by G₀W₀ in our tests."], "values": {"mean_charges_e": {"C": 0.19, "H": 0.1, "O": -1.19, "Br": -0.08, "Cl": -0.25}, "charges_of_unlike_sites_e": {"C1": -0.02, "C2": -0.03, "C3": 0.02, "C4": 0.01, "C5": 0.01, "C6": 0.03, "C7": -0.02, "C8": -0.03, "C9": 0.02, "C10": -0.03, "C11": -0.11, "C12": -0.02, "C13": 1.64, "C14": 0.42, "C15": 1.04, "H1": 0.08, "H2": 0.07, "H3": 0.12, "H4": 0.08, "H5": 0.07, "H6": 0.11, "H7": 0.09, "H8": 0.09, "H9": 0.13, "H10": 0.14, "O1": -1.23, "O2": -1.18, "O3": -1.15}, "mean_basin_volumes_Å3": {"C": 9.8, "H": 6.2, "O": 16.1, "Br": 35.8, "Cl": 32.8}}, "structure": {"cell": {"a": 6.609, "b": 9.875, "c": 10.647, "alpha": 90.85, "beta": 107.23, "gamma": 92.78}, "sites": [["C", "2i", 0.0056, 0.4566, 0.1757], ["C", "2i", 0.021, 0.0787, 0.6854], ["C", "2i", 0.0468, 0.7629, 1.001], ["C", "2i", 0.082, 0.2576, 0.4978], ["C", "2i", 0.0927, 0.7359, 0.4551], ["C", "2i", 0.1258, 0.8244, 0.3621], ["C", "2i", 0.1461, 0.2638, 0.0966], ["C", "2i", 0.1734, 0.374, 0.1847], ["C", "2i", 0.1868, 0.568, 0.9216], ["C", "2i", 0.1982, 0.0702, 0.64], ["C", "2i", 0.2088, 0.677, 0.0093], ["C", "2i", 0.2263, 0.1598, 0.5452], ["C", "2i", 0.3146, 0.1679, 0.1044], ["C", "2i", 0.3308, 0.8745, 0.7941], ["C", "2i", 0.3607, 0.9702, 0.6898], ["H", "2i", -0.0061, 0.0096, 0.7578], ["H", "2i", 0.0242, 0.5421, 0.2441], ["H", "2i", 0.0675, 0.8509, 0.066], ["H", "2i", 0.103, 0.3279, 0.425], ["H", "2i", 0.1817, 0.8136, 0.7581], ["H", "2i", 0.265, 0.8194, 0.329], ["H", "2i", 0.3165, 0.503, 0.9286], ["H", "2i", 0.3241, 0.3936, 0.2597], ["H", "2i", 0.3613, 0.1503, 0.5082], ["H", "2i", 0.3313, 0.9327, 0.8825], ["O", "2i", 0.284, 0.0566, 0.0505], ["O", "2i", 0.4838, 0.0355, 0.3485], ["O", "2i", 0.4939, 0.7808, 0.8229], ["Br", "2i", 0.4691, 0.711, 0.1446], ["Cl", "2i", 0.2757, 0.6142, 0.5157]], "relaxed_in": "r²SCAN+rVV10", "starting_structure": "a measured one from the Crystallography Open Database"}, "ground_state": {"method": "r²SCAN+rVV10", "program": "our DFT code", "energy_above_hull_meV_per_atom": 251, "magnetic_order": "none"}, "run_times": {"this_property": ["Our DFT code, r²SCAN+rVV10 single point with Bader charges (60 atoms, 60 k-points): 63 s on 16 vCPUs (Intel Xeon)."]}}